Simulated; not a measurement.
{"formula": "LaAgSe2", "space_group": "Pm", "property": "orbital make-up of the electronic states", "method": {"name": "r²SCAN+rVV10, with Löwdin's projections of the states", "program": "our DFT code", "known_error": "In our tests on 61 crystals, our DFT code and VASP agreed within 0.05 eV on a centre and 1 point on a share nine times in ten, but another choice of orbitals often changes a share by 10 to 60% of itself, and typically moves a centre by 0.1 eV, or by 0.3 for an early metal's d and 0.7 for a metal's p."}, "notes": ["Our DFT code projects the states on free atoms' orbitals, made orthogonal by Löwdin's method, and our own script averages over energy, so counts and shares are approximate.", "A shell's centre is the mean energy of the middle 80% of its filled states, over all its element's atoms, and its marks are the means around their 10% and 90% points. Its count includes its share of the bonds, so a formally empty shell has one too.", "Energies are from the valence-band top, and states are counted down to −12 eV, or −17 for La 5d and Se 4p. A shell may have gaps between its marks, so its centre is a mean and needn't be a level. Weight in a distant band can pull a mark far out, and the centre too.", "The shares of the highest filled and the lowest empty state are means over any states that are degenerate with them. Those within 0.3 eV can differ, since a flatter band nearby can outweigh that state.", "The rest of the states lies in shells that aren't named, such as most elements' outer s, or in no orbital, as between the atoms. Most metals' empty p shells aren't projected on, so their neighbours' counts and shares take in part of that weight.", "The d shell of La is wide enough to take in part of the neighbours' states, so its weight in the filled states can be too high.", "The f shell of La is empty in the free atom, so its count is mixed in from other states, and its weight in the filled states depends much on the projection.", "r²SCAN puts the empty f levels of La too low, so their share of the lowest empty states can be too high.", "These states are calculated without spin–orbit coupling, which would split Se 4p.", "The remaining notes are on the crystal's structure and ground state.", "r²SCAN+rVV10 puts Cu's and Ag's filled d levels too high, so such a compound's gap is typically 0.6 to 1.1 eV too narrow, and can close."], "caution": "The crystal's structure or ground state is in some doubt; see the notes after the results.", "values": {"filled_shells": {"Ag 4d": {"electrons_per_atom": 9.8, "centre_eV": -3.84, "lower_mark_eV": -4.8, "upper_mark_eV": -2.0}, "La 5d": {"electrons_per_atom": 1.8, "centre_eV": null, "lower_mark_eV": null, "upper_mark_eV": -1.2}, "La 4f": {"electrons_per_atom": 0.2, "centre_eV": -1.7, "lower_mark_eV": -3.6, "upper_mark_eV": -0.6}, "Se 4p": {"electrons_per_atom": 4.7, "centre_eV": -2.55, "lower_mark_eV": -4.7, "upper_mark_eV": -0.8}}, "shares_within_0.3_eV_of_the_valence_band_top_percent": {"Se 4p": 76, "Ag 4d": 15, "La 5d": 3, "La 4f": 2, "the rest": 4}, "shares_within_0.3_eV_of_the_conduction_band_bottom_percent": {"La 5d": 80, "Se 4p": 7, "La 4f": 3, "Ag 4d": 1, "the rest": 8}, "shares_of_the_highest_filled_state_percent": {"Se 4p": 79, "Ag 4d": 14, "La 4f": 3, "La 5d": 1, "the rest": 3}, "shares_of_the_lowest_empty_state_percent": {"La 5d": 87, "Se 4p": 3, "La 4f": 1, "the rest": 8}}, "structure": {"cell": {"a": 4.017, "b": 4.609, "c": 5.703, "beta": 104.19}, "sites": [["Ag", "1a", 0, 0, 0], ["La", "1b", 0.0301, 0.5, 0.4795], ["Se", "1a", 0.4848, 0, 0.3992], ["Se", "1b", 0.7157, 0.5, 0.8987]], "relaxed_in": "r²SCAN+rVV10", "starting_structure": "a calculated one from the Alexandria database"}, "ground_state": {"method": "r²SCAN+rVV10", "program": "our DFT code", "energy_above_hull_meV_per_atom": 111, "magnetic_order": "none"}, "notes_on_the_results": {"notes": ["Part of La 5d lies far down, among the s bands, which pull its lower mark down to −10.6 eV, and can pull its centre too, which comes out at −3.36 eV, so neither is given as a value.", "The remaining notes are on the crystal's structure and ground state.", "The crystal's relaxation moved far from the starting structure.", "Another structure of this formula, one built by analogy with a form of LaCuSe₂, in space group P2_1/c, lies 111 meV per atom below the crystal."]}, "run_times": {"this_property": ["Our DFT code, r²SCAN+rVV10 single point with density of states (4 atoms, 336 k-points, 1,680-point k-mesh for the density of states): 24 s on 16 vCPUs (Intel Xeon)."]}}